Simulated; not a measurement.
{"series": "CoCl2* → CoCl* + Cl*, on the clean faces of conductors", "what_changes": "the face", "about": "These values are gathered from the members' own records, and the series may have further members that aren't given here. A pair of members is compared in the methods that have both. The methods disagree on it if two put it in opposite orders, each by more than any stated margin, and it's otherwise too close to tell if one is within that margin. Signs are counted likewise. A percentage is null where the mean size is within the margin. Agreement between methods doesn't show that they're right.", "quantities": [{"quantity": "the reaction's energy, in eV", "methods_and_checks": ["Plane-wave PAW DFT. rev-vdW-DF2 made the structures and vibrations, from starts that learned potentials proposed, and r²SCAN+rVV10, optB88-vdW and RPBE are single points on those structures. optB88-vdW is close kin to rev-vdW-DF2, so their agreement shows little, and RPBE has no dispersion, so it binds large fragments too weakly. A star marks what is adsorbed. Each fragment is alone in its cell on a clean face, where a film that grows is crowded and rough. Energies are electronic, with no zero-point energy unless they say so. Against 9 binding energies of H, O and small molecules on Ru, Rh and Ir, derived from measurements, the mean absolute error was 0.33 eV (29% of the mean size) in rev-vdW-DF2, 0.49 (43%) in r²SCAN+rVV10, 0.33 (29%) in optB88-vdW and 0.29 (25%) in RPBE. In rev-vdW-DF2, all of them were too strong. RPBE's error is mostly that of NH₃ and two alkanes, which it binds too weakly or not at all. In rev-vdW-DF2, 7 differences between them of over 0.2 eV (0.61 on average) were 25% off, and 100% had the right sign. So rev-vdW-DF2 missed our pass mark (0.2 eV and 25%, with differences under 50% off and 85% right in sign). Trends between faces are barely tested. No measured case had a halogen, a precursor or a large ligand, or was on Mo or a compound. In all 26 whole reactions that were checked against tabulated enthalpies (of metal halides, carbonyls and RuO₄), all four methods put the way from the gaseous precursor to the film too far uphill, by a mean 1.6 to 1.9 eV a molecule (47% to 57% of the mean size). Their spread doesn't show this error, and how it's shared among the steps is unknown."], "members": [{"member": "Co(0001)", "rev-vdW-DF2": 0.04, "r²SCAN+rVV10": -0.18, "optB88-vdW": 0.05, "RPBE": -0.19}, {"member": "CoAl(110)", "note": "CoCl2* has a moment, but r²SCAN+rVV10 would make the whole slab a magnet. So that method ran without spin, and its energy includes rev-vdW-DF2's change with spin, of -0.02 eV. CoCl* has a moment, but r²SCAN+rVV10 would make the whole slab a magnet. So that method ran without spin, and its energy includes rev-vdW-DF2's change with spin, of -0.49 eV. CoCl* had the program's warning on its electronic state: lower energy magnetic state.", "rev-vdW-DF2": -0.54, "optB88-vdW": -0.54, "RPBE": -0.81}, {"member": "CoSi(100)", "note": "CoCl* has a moment, but r²SCAN+rVV10 would make the whole slab a magnet. So that method ran without spin, and its energy includes rev-vdW-DF2's change with spin, of -0.07 eV.", "rev-vdW-DF2": 0.47, "r²SCAN+rVV10": 0.59, "optB88-vdW": 0.45, "RPBE": 0.29}, {"member": "CoSi₂(110)", "rev-vdW-DF2": -0.86, "r²SCAN+rVV10": -1.0, "optB88-vdW": -0.68, "RPBE": -0.76}, {"member": "CoSi₂(111)", "rev-vdW-DF2": -0.06, "r²SCAN+rVV10": -0.07, "optB88-vdW": -0.04, "RPBE": -0.05}]}, {"quantity": "the barrier, as the rise from the reactants to the highest of them, the top and the products, in eV", "methods_and_checks": ["Plane-wave PAW DFT. rev-vdW-DF2 made the structures and vibrations, from starts that learned potentials proposed, and r²SCAN+rVV10, optB88-vdW and RPBE are single points on those structures. optB88-vdW is close kin to rev-vdW-DF2, so their agreement shows little, and RPBE has no dispersion, so it binds large fragments too weakly. A star marks what is adsorbed. Each fragment is alone in its cell on a clean face, where a film that grows is crowded and rough. Energies are electronic, with no zero-point energy unless they say so. Against 15 barriers of small molecules on Ru, Rh, Ir and NiAl, derived from measurements (three are those of functionals that match molecular beams, one of them RPBE), the mean absolute error was 0.41 eV (46% of the mean size) in rev-vdW-DF2, 0.50 (55%) in r²SCAN+rVV10, 0.35 (39%) in optB88-vdW and 0.16 (18%) in RPBE. On average rev-vdW-DF2 put the 7 from the gas 0.56 eV (77%) too low, the 5 splittings on the surface 0.29 eV (31%) too low and the 3 recombinations 0.28 eV (22%) too high. In rev-vdW-DF2, 29 differences between them of over 0.2 eV (0.87 on average) were 58% off, and 86% had the right sign. So rev-vdW-DF2 missed our pass mark (0.2 eV and 25%, with differences under 50% off and 85% right in sign). RPBE met it. Trends between faces are barely tested. No measured case had a halogen, a precursor or a large ligand, or was on Mo or a silicide. In all 26 whole reactions that were checked against tabulated enthalpies (of metal halides, carbonyls and RuO₄), all four methods put the way from the gaseous precursor to the film too far uphill, by a mean 1.6 to 1.9 eV a molecule (47% to 57% of the mean size). Their spread doesn't show this error, and how it's shared among the steps is unknown."], "members": [{"member": "Co(0001)", "note": "On PET-MAD the molecule broke as it landed in 27 of 112 tries, so it probably also has a faster way to split than this one.", "rev-vdW-DF2": 0.23, "r²SCAN+rVV10": 0.1, "optB88-vdW": 0.25, "RPBE": 0.29}, {"member": "CoAl(110)", "note": "In DFT a rough band between a minimum of the reactants and one of the products showed no saddle above both, so the top is the highest minimum on it. CoCl2* has a moment, but r²SCAN+rVV10 would make the whole slab a magnet. So that method ran without spin, and its energy includes rev-vdW-DF2's change with spin, of -0.02 eV. CoCl* has a moment, but r²SCAN+rVV10 would make the whole slab a magnet. So that method ran without spin, and its energy includes rev-vdW-DF2's change with spin, of -0.49 eV. CoCl* had the program's warning on its electronic state: lower energy magnetic state. The top has a moment, but r²SCAN+rVV10 would make the whole slab a magnet. So that method ran without spin, and its energy includes rev-vdW-DF2's change with spin, of -0.46 eV. On PET-MAD the molecule broke as it landed in 13 of 112 tries, so it probably also has a faster way to split than this one.", "rev-vdW-DF2": 0.06, "optB88-vdW": 0.02, "RPBE": 0.0}, {"member": "CoSi(100)", "note": "CoCl* has a moment, but r²SCAN+rVV10 would make the whole slab a magnet. So that method ran without spin, and its energy includes rev-vdW-DF2's change with spin, of -0.07 eV. The top has a moment, but r²SCAN+rVV10 would make the whole slab a magnet. So that method ran without spin, and its energy includes rev-vdW-DF2's change with spin, of -0.02 eV.", "rev-vdW-DF2": 0.65, "r²SCAN+rVV10": 0.76, "optB88-vdW": 0.64, "RPBE": 0.5}, {"member": "CoSi₂(110)", "note": "On PET-MAD the molecule broke as it landed in 18 of 112 tries, so it probably also has a faster way to split than this one.", "r²SCAN+rVV10": 0.1, "optB88-vdW": 0.36, "RPBE": 0.34}, {"member": "CoSi₂(111)", "r²SCAN+rVV10": 0.3, "optB88-vdW": 0.26, "RPBE": 0.31}]}]}